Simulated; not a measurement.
{"material": "amorphous In₈₈Ge₁₂ oxide", "family": "amorphous oxide semiconductors", "design": {"base": "In", "second": "Ge", "second_percent": 12, "third": null, "third_percent": 0, "fourth": null, "fourth_percent": 0}, "nominal_atomic_percent": {"Ge": 4.69, "In": 34.38, "O": 60.94}, "method": "One cell of this glass, which learned potentials quenched from the melt and DFT then relaxed. One cell's values scatter about the glass's. Springs kept the hot anions from pairing. So fast a quench leaves more disorder than a real glass has, and the composition may really crystallise or unmix. VASP then calculated the cells in r²SCAN+rVV10 at one k-point, without spin. A cell counts as relaxed if no force is over 0.15 eV/Å. A learned potential proposes how the ions follow a strain or a field, and directions in which it slides are pinned. That can leave one cell's modulus a fifth too high. The moduli are Voigt's averages, an upper bound. Neighbours are counted within 1.32 times the cation's usual distance to its three nearest anions, and their means are over the cations. The mean bond length averages each kind of bond's median. The formation energy is from the elements' crystals and molecules, whose runs had their own cutoff and k-meshes, with no correction. The electrons' responses are plain r²SCAN's. ε∞ is from our DFT code, by perturbation theory on a 3×3×3 mesh, with the cells as VASP had relaxed them. The ions' part of κ is VASP's, with Born charges from a finite field at one k-point. The spectrum is VASP's, of independent electrons on a 3×3×3 mesh, with the empty bands raised by HSE06's shift. Tauc's line is fitted where α is 30,000 to 200,000 per cm, and no gap is given where it ends well below the cells' lowest transitions. The index is at 633 nm, from our DFT code's ε∞, with that spectrum's dispersion.", "check_against_measurements": {"summary": "Against measurements on dense films and bulk glasses of oxides and oxynitrides, this method's mean error, and its root-mean-square error in a change, were: density 1% low and 5% (45 cases); Young's modulus 18% low and 21% (29 cases); index 1% high and 3% (34 cases); dielectric constant κ 3% low and 37% (76 cases); Tauc gap 13% low and 23% (31 cases, and 1 with no value). Over amorphous materials of all sorts, they were 1% high and 2% for 50 bond lengths, and 1% high and 13% for 53 coordination numbers. No formation energy or thermal conductivity was compared. Those cases had ε∞ from VASP's finite field at one k-point, so the index and κ with our DFT code's ε∞ haven't been compared with measurements.", "properties": {"density": {"bar": "met", "least_change_taken_as_resolved": "12%"}, "Young's modulus": {"bar": "missed, with an error in a change of 21% (23% among films), against a bar of 11% and 64% for predicting no change", "least_change_taken_as_resolved": "26%"}, "refractive index": {"bar": "missed, with an error in a change of 4.1% among films, against a bar of 3.5% and 19% for predicting no change", "least_change_taken_as_resolved": "7%"}, "dielectric constant κ": {"bar": "missed, with an error in a change of 37% (45% among films), against a bar of 15% and 90% for predicting no change", "least_change_taken_as_resolved": "57%"}, "mean bond length": {"bar": "missed, with an error in a change of 2.7% among films, against a bar of 2% and 22% for predicting no change", "least_change_taken_as_resolved": "4%"}, "mean coordination number": {"bar": "missed, with an error in a change of 13% (15% among films), against a bar of 10% and 69% for predicting no change", "least_change_taken_as_resolved": "17%"}}}, "atoms_in_the_cell": {"Ge": 5, "In": 34, "O": 61}, "density_g_per_cm3": 6.57, "youngs_modulus_gpa": 98.189, "mean_coordination": 5.436, "mean_bond_length_angstrom": 2.114, "formation_energy_ev_per_atom": -1.775, "static_dielectric_constant": 16.044, "refractive_index": 2.156, "bulk_modulus_gpa": 94.778, "shear_modulus_gpa": 36.987, "electronic_dielectric_constant": 4.344, "hse06_gap_between_levels_at_gamma_ev": 1.999, "failures": [], "structure_from_the_learned_potential": {"cubic_cell_side_angstrom": 10.991, "positions_angstrom": {"Ge": [[10.973, 4.138, 2.179], [3.869, 4.828, 5.34], [5.199, 2.742, 7.222], [5.057, 8.877, 7.62], [2.145, 2.49, 8.805]], "In": [[3.199, 8.071, 5.288], [10.387, 0.748, 8.753], [1.879, 5.054, 10.99], [8.151, 3.747, 6.285], [3.428, 10.255, 2.711], [8.675, 9.051, 3.173], [6.443, 7.081, 5.525], [9.702, 6.48, 0.228], [3.023, 0.544, 6.128], [7.057, 4.923, 9.185], [0.713, 1.317, 0.599], [0.584, 7.44, 2.912], [6.448, 8.404, 10.891], [10.701, 7.199, 5.78], [6.015, 0.252, 1.445], [2.719, 2.771, 2.756], [9.584, 10.294, 6.144], [8.919, 1.3, 3.541], [0.807, 8.678, 8.863], [5.227, 5.428, 1.209], [0.657, 10.837, 3.741], [10.183, 4.273, 8.668], [9.31, 9.88, 0.262], [7.254, 0.452, 8.916], [8.371, 7.767, 8.45], [3.863, 10.769, 9.693], [8.201, 5.7, 3.323], [3.214, 8.208, 0.296], [6.0, 2.88, 3.367], [8.528, 2.715, 0.651], [4.48, 2.699, 10.806], [2.519, 6.014, 7.975], [0.803, 2.928, 5.556], [6.145, 10.803, 5.358]], "O": [[2.246, 9.5, 10.019], [2.621, 6.7, 10.009], [5.505, 4.431, 10.341], [0.748, 5.765, 1.665], [7.663, 6.691, 10.365], [10.211, 3.655, 6.679], [6.688, 4.571, 2.313], [8.787, 0.764, 7.478], [7.424, 9.63, 1.373], [10.032, 8.149, 9.85], [2.235, 1.721, 4.612], [2.634, 1.555, 10.302], [0.048, 10.757, 10.496], [4.174, 3.76, 3.99], [0.199, 10.196, 7.545], [2.394, 4.197, 9.065], [9.835, 8.026, 1.655], [10.569, 9.097, 4.419], [1.544, 7.084, 4.729], [9.039, 8.253, 6.558], [5.162, 8.9, 5.643], [6.84, 2.9, 7.84], [4.624, 2.024, 1.85], [0.923, 3.829, 3.634], [9.885, 10.742, 2.334], [2.331, 4.685, 6.171], [3.616, 7.646, 7.306], [6.315, 10.316, 7.406], [9.334, 4.811, 1.68], [2.528, 10.021, 4.666], [1.891, 0.693, 2.213], [7.366, 1.738, 2.07], [6.363, 7.495, 7.592], [0.024, 5.442, 10.051], [7.803, 9.486, 9.653], [8.495, 5.475, 7.821], [10.495, 1.09, 4.982], [7.283, 5.201, 5.138], [4.967, 1.575, 5.921], [4.103, 2.274, 8.503], [0.701, 6.986, 7.604], [8.701, 0.985, 10.409], [4.957, 4.403, 6.697], [10.105, 2.424, 2.051], [5.265, 10.96, 3.465], [10.069, 6.223, 4.061], [3.699, 10.288, 7.609], [4.98, 8.917, 9.453], [1.705, 1.781, 7.266], [1.183, 3.288, 1.052], [5.021, 7.398, 1.02], [7.556, 2.439, 4.718], [7.325, 7.573, 3.678], [5.664, 0.936, 10.319], [4.469, 6.383, 4.814], [0.343, 2.491, 9.382], [3.509, 4.292, 1.144], [4.327, 10.098, 0.826], [2.26, 8.539, 2.166], [8.611, 3.833, 10.0], [8.063, 10.543, 4.607]]}}, "structure_relaxed_by_dft": {"cubic_cell_side_angstrom": 10.984, "positions_angstrom": {"Ge": [[10.963, 4.142, 2.184], [3.86, 4.824, 5.338], [5.196, 2.741, 7.221], [5.052, 8.865, 7.617], [2.139, 2.485, 8.803]], "In": [[3.189, 8.066, 5.279], [10.378, 0.778, 8.72], [1.881, 5.048, 0.012], [8.149, 3.742, 6.285], [3.439, 10.259, 2.716], [8.662, 9.046, 3.152], [6.434, 7.073, 5.518], [9.679, 6.483, 0.218], [3.023, 0.542, 6.125], [7.049, 4.937, 9.165], [0.703, 1.305, 0.602], [0.574, 7.436, 2.919], [6.433, 8.403, 10.895], [10.679, 7.17, 5.788], [6.019, 0.256, 1.439], [2.718, 2.764, 2.755], [9.578, 10.288, 6.123], [8.92, 1.304, 3.527], [0.796, 8.697, 8.852], [5.222, 5.416, 1.217], [0.658, 10.804, 3.72], [10.201, 4.302, 8.657], [9.304, 9.887, 0.242], [7.241, 0.471, 8.898], [8.349, 7.784, 8.437], [3.851, 10.752, 9.694], [8.189, 5.682, 3.32], [3.21, 8.194, 0.317], [5.995, 2.862, 3.376], [8.507, 2.742, 0.643], [4.47, 2.691, 10.806], [2.52, 6.012, 7.982], [0.803, 2.91, 5.551], [6.155, 10.789, 5.355]], "O": [[2.244, 9.477, 10.022], [2.686, 6.667, 10.019], [5.538, 4.402, 10.359], [0.765, 5.764, 1.683], [7.643, 6.696, 10.357], [10.209, 3.639, 6.679], [6.685, 4.55, 2.314], [8.77, 0.768, 7.447], [7.423, 9.63, 1.371], [10.015, 8.152, 9.832], [2.259, 1.732, 4.614], [2.625, 1.542, 10.304], [0.044, 10.759, 10.453], [4.176, 3.757, 3.986], [0.198, 10.199, 7.52], [2.391, 4.195, 9.064], [9.828, 8.02, 1.648], [10.555, 9.075, 4.401], [1.531, 7.074, 4.738], [9.023, 8.256, 6.545], [5.159, 8.891, 5.634], [6.838, 2.894, 7.855], [4.618, 2.008, 1.855], [0.919, 3.819, 3.643], [9.893, 10.742, 2.308], [2.324, 4.663, 6.183], [3.606, 7.641, 7.299], [6.32, 10.301, 7.399], [9.324, 4.82, 1.669], [2.525, 10.013, 4.664], [1.893, 0.69, 2.209], [7.363, 1.742, 2.065], [6.354, 7.472, 7.592], [0.039, 5.459, 10.056], [7.786, 9.497, 9.644], [8.502, 5.482, 7.8], [10.502, 1.078, 4.965], [7.273, 5.191, 5.136], [4.975, 1.571, 5.917], [4.09, 2.271, 8.497], [0.694, 6.978, 7.611], [8.689, 1.009, 10.392], [4.959, 4.408, 6.699], [10.082, 2.433, 2.055], [5.279, 10.95, 3.464], [10.054, 6.191, 4.07], [3.701, 10.284, 7.61], [4.978, 8.907, 9.451], [1.689, 1.759, 7.268], [1.173, 3.282, 1.049], [5.021, 7.388, 1.049], [7.563, 2.434, 4.72], [7.322, 7.562, 3.669], [5.66, 0.936, 10.31], [4.458, 6.381, 4.802], [0.337, 2.509, 9.377], [3.508, 4.274, 1.146], [4.335, 10.076, 0.831], [2.246, 8.548, 2.176], [8.622, 3.878, 9.995], [8.064, 10.539, 4.584]]}}, "run_times": ["melt and quench on the learned potential PET-MAD-S 1.6, 3 runs (100 atoms): 2,485 to 2,764 s each on 16 vCPUs (Intel Xeon).", "r²SCAN response to a field in our DFT code, 4 runs (97 to 100 atoms): 27 to 32 s each on one H100."]}